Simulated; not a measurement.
{"formula": "Hf3Zr3PtBi2", "space_group": "P-62m", "property": "Bader charges", "method": {"name": "r²SCAN, with Bader's analysis of the density", "program": "our DFT code", "known_error": "In our tests on over 100 crystals, our DFT code's and VASP's mean charges of an element differed by 0.01 e in the median, and by about 0.3 e at most, in perchlorates, where our DFT code's match a calculation with all the electrons."}, "notes": ["A Bader charge is not an oxidation state: in a salt it's usually smaller, and in an alloy it also counts how the atoms share the space.", "Our own script averages the atoms' charges, and gives any maximum of the density on a bond between two like atoms of a non-metal or metalloid to those atoms.", "Electrons between the atoms, as in an electride, count as an atom's unless the density has a maximum there.", "The values leave out spin–orbit coupling."], "structure": {"cell": {"a": 7.893, "c": 3.73}, "sites": [["Hf", "3f", 0.2446, 0, 0], ["Zr", "3g", 0.5998, 0, 0.5], ["Pt", "1b", 0, 0, 0.5], ["Bi", "2c", "1/3", "2/3", 0]], "relaxed_in": "r²SCAN", "starting_structure": "a calculated one from the Open Quantum Materials Database"}, "values": {"mean_charges_e": {"Hf": 1.07, "Zr": 1.0, "Pt": -2.8, "Bi": -1.71}, "mean_basin_volumes_Å3": {"Hf": 18.0, "Zr": 18.5, "Pt": 28.2, "Bi": 31.8}}, "ground_state": {"method": "r²SCAN", "program": "our DFT code", "energy_above_hull_meV_per_atom": 0, "magnetic_order": "none"}, "run_times": {"this_property": ["Our DFT code, r²SCAN single point with Bader charges (9 atoms, 637 k-points): 50 s on 4 vCPUs (AMD EPYC)."]}}